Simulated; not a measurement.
{"formula": "Ag4RhF7", "space_group": "F-43m", "property": "infrared spectrum", "method": {"name": "r²SCAN, from the harmonic vibrations at Γ and the Born charges", "program": "dft", "known_error": "In our tests of r²SCAN on 200 measured infrared and Raman lines of 41 crystals, half of the frequencies were within 1.6% and nine in ten within 7%, soft ones worst, but no intensity was compared with a measurement."}, "notes": ["By symmetry, the optical modes are 2A1 + 2E, seen in Raman spectra alone; 6T2, seen in both Raman and infrared spectra; and 3T1, seen in neither.", "Only a few kinds of bond are examined in naming a mode's motion, so it may also stretch others.", "The lines are at their harmonic, transverse frequencies, and a negative one is imaginary. Stability away from Γ wasn't calculated. Intensities are areas, averaged over directions and for a mole of the formula as it's written. A relative one has the largest as 100, and is null where symmetry forbids the line. Only the main shares of the kinetic energy are given.", "The remaining notes are on the crystal's structure and ground state.", "r²SCAN puts Cu's and Ag's filled d levels too high, so such a compound's gap is typically 1 to 2 eV too narrow, and can close."], "caution": "Some of these results are doubtful; see the notes after them.", "structure": {"cell": {"a": 9.595}, "sites": [["Ag", "16e", 0.3894, 0.3894, 0.3894], ["Rh", "4a", 0, 0, 0], ["F", "4c", 0.25, 0.25, 0.25], ["F", "24f", 0.2072, 0, 0]], "relaxed_in": "r²SCAN", "starting_structure": "a calculated one, made by putting other elements into a structure from the Materials Project or the Crystallography Open Database and relaxing it with the learned potential PET-OMat"}, "values": {"infrared_active_lines": 6, "strongest_line_cm-1": null, "as_calculated_for_the_unstable_structure": {"strongest_line_cm-1": 484, "its_intensity_km_per_mol": 2736, "total_intensity_km_per_mol": 3337, "highest_polar_longitudinal_frequency_cm-1": 546, "lines": [{"frequency_cm-1": -41, "symmetry": "T1", "relative_intensity": null, "raman_active": false, "kinetic_energy": "Ag 54%, F 46%"}, {"frequency_cm-1": 45, "symmetry": "T2", "relative_intensity": 0, "raman_active": true, "kinetic_energy": "Ag 74%, F 18%"}, {"frequency_cm-1": 72, "symmetry": "T1", "relative_intensity": null, "raman_active": false, "kinetic_energy": "F 62%, Ag 38%"}, {"frequency_cm-1": 105, "symmetry": "E", "relative_intensity": null, "raman_active": true, "kinetic_energy": "Ag 99%"}, {"frequency_cm-1": 112, "symmetry": "T2", "relative_intensity": 6, "raman_active": true, "kinetic_energy": "F 55%, Ag 37%"}, {"frequency_cm-1": 140, "symmetry": "A1", "relative_intensity": null, "raman_active": true, "kinetic_energy": "Ag 100%"}, {"frequency_cm-1": 202, "symmetry": "T2", "relative_intensity": 9, "raman_active": true, "kinetic_energy": "F 68%, Rh 20%", "motion": "bends RhF₆ groups"}, {"frequency_cm-1": 239, "symmetry": "T1", "relative_intensity": null, "raman_active": false, "kinetic_energy": "F 92%", "motion": "bends RhF₆ groups"}, {"frequency_cm-1": 243, "symmetry": "T2", "relative_intensity": 5, "raman_active": true, "kinetic_energy": "F 75%, Rh 16%", "motion": "stretches Ag–F"}, {"frequency_cm-1": 292, "symmetry": "T2", "relative_intensity": 2, "raman_active": true, "kinetic_energy": "F 91%", "motion": "bends RhF₆ groups"}, {"frequency_cm-1": 484, "symmetry": "T2", "relative_intensity": 100, "raman_active": true, "kinetic_energy": "F 73%, Rh 27%", "motion": "stretches Rh–F antisymmetrically"}, {"frequency_cm-1": 495, "symmetry": "E", "relative_intensity": null, "raman_active": true, "kinetic_energy": "F 99%", "motion": "stretches Rh–F antisymmetrically"}, {"frequency_cm-1": 539, "symmetry": "A1", "relative_intensity": null, "raman_active": true, "kinetic_energy": "F 100%", "motion": "stretches Rh–F symmetrically"}]}}, "ground_state": {"method": "r²SCAN", "program": "dft", "energy_above_hull_meV_per_atom": 108, "magnetic_order": "none"}, "notes_on_the_results": {"notes": ["No line or strength counts as a value, since the structure is unstable.", "The Born charges, as means over directions and each element's atoms, are 1.36 for Ag, 3.43 for Rh and −1.27 for F. A line's dipole needn't follow from the mean Born charges, since their principal values run from −2.76 to −0.36 for F. A flat surface's strongest phonon polariton, at which the permittivity is −1, lies at 532 cm⁻¹.", "An imaginary frequency means that in r²SCAN the crystal would distort along that vibration. Moving the atoms along the vibration at 41i cm⁻¹ would lower the space group to I-4, R3 or Cm, or further, depending on how its components are combined."]}, "run_times": {"this_property": ["r²SCAN DFPT Γ-point phonons, permittivity and Born charges with their ground state (12 atoms, 6×6×6 k-mesh, further k-points of its own for the field's response): 97 s on 16 vCPUs (AMD EPYC)."]}}